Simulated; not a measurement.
{"formula": "ScPd6In5", "space_group": "Cmmm", "property": "Bader charges", "method": {"name": "r²SCAN, with Bader's analysis of the density", "program": "our DFT code", "known_error": "In our tests on over 100 crystals, our DFT code's and VASP's mean charges of an element differed by 0.01 e in the median, and by about 0.3 e at most, in perchlorates, where our DFT code's match a calculation with all the electrons."}, "notes": ["Sites are numbered by element in the order of the structure's list, and are given only where an element's atoms differ by 0.05 e or more.", "A Bader charge is not an oxidation state: in a salt it's usually smaller, and in an alloy it also counts how the atoms share the space.", "Our own script averages the atoms' charges, and gives any maximum of the density on a bond between two like atoms of a non-metal or metalloid to those atoms.", "Electrons between the atoms, as in an electride, count as an atom's unless the density has a maximum there."], "values": {"mean_charges_e": {"Sc": 1.65, "Pd": -0.73, "In": 0.55}, "charges_of_unlike_sites_e": {"Pd1": -0.79, "Pd2": -0.7, "In1": 0.49, "In2": 0.52, "In3": 0.61}, "mean_basin_volumes_Å3": {"Sc": 10.5, "Pd": 19.2, "In": 16.7}}, "structure": {"cell": {"a": 4.622, "b": 13.805, "c": 6.56}, "sites": [["Sc", "2a", 0, 0, 0], ["Pd", "4l", 0, 0.5, 0.2492], ["Pd", "8n", 0, 0.1669, 0.2492], ["In", "2d", 0, 0, 0.5], ["In", "4i", 0, 0.3355, 0], ["In", "4j", 0, 0.3351, 0.5]], "relaxed_in": "r²SCAN", "starting_structure": "a calculated one from the Alexandria database"}, "ground_state": {"method": "r²SCAN", "program": "our DFT code", "energy_above_hull_meV_per_atom": 4, "magnetic_order": "none"}, "run_times": {"this_property": ["Our DFT code, r²SCAN single point with Bader charges (12 atoms, 432 k-points): 14 s on 16 vCPUs (AMD EPYC)."]}}